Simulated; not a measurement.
{"formula": "Ba3ZnNb2O9", "space_group": "P-3m1", "property": "Seebeck coefficient against doping and temperature", "of": {"carriers": "holes"}, "method": {"name": "Boltzmann equation at a constant relaxation time, on r²SCAN's bands with spin–orbit coupling", "program": "The DFT code and BoltzTraP2 26.3.1"}, "notes": ["BoltzTraP2 interpolated the bands from 143 k-points that symmetry leaves distinct, and misses further points near the edges by about 4 meV.", "Each mass is that of one parabolic band with as many holes and the same conductivity or Seebeck coefficient.", "The values without an axis are for grains of all orientations side by side.", "While one sign of carrier conducts, the coefficient depends on how the relaxation time changes with energy, and not on its length. The second set of values has scattering in proportion to the density of states, which in doped crystals missed measurements by more, nearly always falling short, and sometimes had the wrong sign.", "Doping only moves the Fermi level in the static crystal's bands, which is crude at 10²¹ per cm³. Phonon drag and polarons are left out, and whether the crystal can be so doped or so heated isn't calculated.", "The remaining notes are on the crystal's structure and ground state.", "In a wide-gap oxide of Ti, V, Nb, Ta, Mo or W, the gap in r²SCAN is typically 0 to 15% below the measured edge of absorption, by our tests."], "caution": "Some of these results are doubtful; see the notes after them.", "structure": {"cell": {"a": 5.789, "c": 7.11}, "sites": [["Ba", "1a", 0, 0, 0], ["Ba", "2d", "1/3", "2/3", 0.3352], ["Zn", "1b", 0, 0, 0.5], ["Nb", "2d", "1/3", "2/3", 0.8227], ["O", "3e", 0.5, 0, 0], ["O", "6i", 0.1722, 0.8278, 0.6757]], "relaxed_in": "r²SCAN", "starting_structure": "a calculated one from the Materials Project"}, "values": {"net_doping_per_cm3": [1e+18, 1e+19, 1e+20, 1e+21], "seebeck_coefficient_microvolt_per_K": {"300 K": [729, 532, 341, 178], "600 K": [840, 641, 444, 251], "900 K": [876, 678, 479, 282]}, "seebeck_coefficient_with_scattering_by_density_of_states_microvolt_per_K": {"300 K": [565, 369, 192, 86], "600 K": [735, 537, 342, 173], "900 K": [812, 614, 416, 229]}, "seebeck_coefficient_by_axis_microvolt_per_K": {"a": {"300 K": [732, 534, 343, 179], "600 K": [842, 643, 446, 253], "900 K": [878, 680, 482, 284]}, "c": {"300 K": [723, 526, 336, 175], "600 K": [836, 637, 440, 247], "900 K": [871, 672, 474, 276]}}, "conductivity_over_relaxation_time_1e18_per_ohm_m_s": {"300 K": [0.016, 0.16, 1.6, 15], "600 K": [0.013, 0.13, 1.3, 13], "900 K": [0.011, 0.11, 1.1, 11]}, "conductivity_over_relaxation_time_by_axis_1e18_per_ohm_m_s": {"a": {"300 K": [0.016, 0.16, 1.6, 15], "600 K": [0.014, 0.14, 1.4, 13], "900 K": [0.012, 0.12, 1.2, 12]}, "c": {"300 K": [0.016, 0.16, 1.5, 14], "600 K": [0.013, 0.13, 1.3, 12], "900 K": [0.011, 0.11, 1.1, 10]}}, "fermi_level_below_the_valence_band_top_eV": {"300 K": [-0.13, -0.07, -0.01, 0.07], "600 K": [-0.35, -0.23, -0.11, 0.02], "900 K": [-0.59, -0.41, -0.23, -0.05]}, "conductivity_mass_in_electron_masses": {"300 K": [1.8, 1.8, 1.8, 1.9], "600 K": [2.1, 2.1, 2.1, 2.2], "900 K": [2.5, 2.5, 2.5, 2.5]}, "seebeck_mass_in_electron_masses": {"300 K": [6.2, 6.2, 6.5, 7.9], "600 K": [7.3, 7.3, 7.3, 7.4], "900 K": [6.4, 6.4, 6.4, 6.3]}, "highest_power_factor_over_relaxation_time_1e10_W_per_m_K2_s": {"300 K": 46, "600 K": 82, "900 K": 89}, "doping_at_that_power_factor_per_cm3": {"300 K": 1e+21, "600 K": 1e+21, "900 K": 1e+21}, "seebeck_coefficient_at_that_power_factor_microvolt_per_K": {"300 K": 178, "600 K": 251, "900 K": 282}, "gap_of_these_bands_eV": 3.34}, "ground_state": {"method": "r²SCAN", "program": "dft", "energy_above_hull_meV_per_atom": 0, "magnetic_order": "none"}, "notes_on_the_results": {"notes": ["The bands have a gap of 3.34 eV, against a gap of 3.36 eV without spin–orbit coupling.", "Within 0.3 eV of their top, the valence bands have maxima at A (one valley), at A (one valley, 0.03 eV lower), at A (one valley, 0.06 eV lower), at a point near k = (0.31, 0, 0.12) (6 valleys, 0.11 eV lower) and further off at other points. Here k is in the reciprocal axes of the conventional cell. Valleys with a barrier of under 15 meV between them count as one.", "The highest power factor is sought among the dopings of 10¹⁷ to 10²¹ per cm³ that give the coefficient the carriers' own sign, and leave the Fermi level within 0.5 eV of the gap. At 300, 600 and 900 K it is still rising at one of those limits."], "on_the_method": {"known_error": "In our only tests with gaps over 1 eV in r²SCAN, on three oxides and TiCoSb, whose gaps reach 2.2 eV, it fell short of all 14 measured coefficients, typically by a third."}}, "run_times": {"this_property": ["r²SCAN+SOC single point with band energies, 2 runs (15 atoms, 4×4×4 k-mesh): 13 s (bands at 31 k-points) and 38 s (bands at 152 k-points) on 16 vCPUs (AMD EPYC).", "BoltzTraP2, band interpolation and Boltzmann transport (15 atoms, 16 bands, 143 irreducible k-points): 6 s on 4 vCPUs (AMD EPYC).", "BoltzTraP2, band interpolation and search for valleys (15 atoms, 16 bands, 143 irreducible k-points): 2 s on 4 vCPUs (AMD EPYC).", "Together these used 14 vCPU-minutes."]}}